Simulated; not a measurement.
{"film": "amorphous In–Ga oxide (In:Ga = 1:5)", "defect": "one H in an oxygen vacancy", "method": "Plane-wave PAW DFT in VASP 6.6.1, with the potentials In_d, Ga_d_GW, Zn, O and H, at 450 eV, in a periodic amorphous cell of about 72 metal atoms, made self-consistent at the one k-point (¼, ¼, ¼). Each run begins with a rough one in PBEsol, which in a charged cell gives a BRMIX warning, as it starts from neutral atoms. Every run is a single point at a structure that r²SCAN relaxed in our DFT code, in a cell that a learned potential had quenched. A defect's structure is a minimum from a search about one site. It needn't be the lowest there, nor its charge the stable one. The cell has one defect for about 100 O, and a uniform background cancels any charge. Its O are matched to the perfect film's by the least movement, which also names any vacant site, and a distance from the defect is from the nearest of that site and its H. r²SCAN and LAK are meta-GGAs, and HSE06 is a screened hybrid. A quadrupole coupling, as NMR sees it, is C_Q = eQV_zz/h, where V_zz is the largest principal value in size of the electric field gradient at the nucleus, with the atoms at rest and no spin. η is that tensor's asymmetry, from 0 to 1, and near 1 the sign of C_Q means little. Q is 2.85783 for ²H, −25.58 for ¹⁷O, 772 for ¹¹⁵In, 107 for ⁷¹Ga and 122 for ⁶⁷Zn, in mb (Pyykkö, Mol. Phys. 116, 1328, 2018), the last good to 8%. The cores are frozen, so their polarisation is left out. The atoms described are any H, any hydroxyl's O, the nearest metal to any H on metal and, where electrons are trapped, the nearby metal or pair of metals whose spheres gain most s electrons in r²SCAN. Beside an H, those must also match the metals that hold the electrons in our DFT code. If that leaves no O or no metal, the most changed one is added, which is that within 4 Å whose 1s level the defect moves most, up or down. In, Ga and Zn count as bonded to O within 2.65, 2.35 and 2.5 Å, and to H within 2.45, 2.2 and 2.25, and H to O within 1.3.", "film's_making": "The film is modelled by 8 cubic, periodic and stoichiometric cells of 180 atoms, with no surface and no hydrogen of their own. A learned potential cooled each from a melt, at 10 K/ps from 1,900 to 700 K, at no pressure. r²SCAN relaxed the cells to zero pressure, though a cube keeps a shear stress of about 1 GPa, and aged them: it put a vacancy (neutral, and +2) or a proton at each O, or a hydride beside each metal atom, relaxed, undid that and relaxed again, and kept any form that was over 0.04 eV lower with no O–O or metal–metal bond. A wider search can still find lower ones. A sputtered or ALD film isn't made so, and its structure may differ.", "known_errors": "Against PySCF's r²SCAN with all electrons in 11 small molecules, the gradients at In, Ga and Zn were on average 10 to 12% too small with the usual potentials, and 2 to 4% with semicore ones, which free the next s and p shells. With either they were about 4% too small at O, and 3% too large at H. In four cells of amorphous InGaZnO₄, semicore potentials raised In's by 10%, Ga's by 9% and Zn's by 4%. No value here is corrected for that. In five defects' cells with the usual potentials, a cutoff of 600 eV or four k-points moved an element's in r²SCAN by under 1% on average. No larger cell was tried, and no second code has repeated a film.", "lab_check": "Against seven measured couplings of Zn, Ga and O in crystalline oxides and hydroxides, r²SCAN's median miss was 20%, which misses our bar of 15%, LAK's 20% and HSE06's 18%. r²SCAN's were 20 to 26% too small at three Ga, 43% at the one Zn, and up to 17% too large at three O. With semicore potentials, which we tried afterwards, its median miss was 18%. We found none at In or H, or in a film.", "series": "Quadrupole couplings: single H atoms in oxygen vacancies in amorphous In–Ga oxide (In:Ga = 1:5)", "cell": {"name": "cell 6, site 127", "atoms_with_no_defect": "In12 Ga60 O108", "side_Å": 13.13, "film's_density_g/cm³": 5.5}, "charge": "+1", "hydrogen_is": "H on metal", "metals_about_the_vacant_site_in_the_perfect_film": "InGa2", "atoms_within_4_Å_of_the_defect_or_described_below,_by_their_numbers_in_this_cell,_xyz_in_Å": "the vacant site: 0.13 -0.18 -0.07; H 179: 0.00 0.00 0.00; Ga 63: 0.21 0.36 -1.56; In 7: -0.13 1.57 1.34; O 100: -0.79 -2.48 0.97; Ga 13: 0.80 -2.83 0.13; O 104: 1.82 -0.24 -2.24; O 143: 0.02 2.18 -1.69; O 73: 1.55 0.45 2.29; Ga 41: 2.74 -0.23 1.11; O 176: 2.29 -2.00 0.67; O 158: -1.28 0.21 2.68; O 135: -1.12 0.07 -2.80; O 165: -2.96 0.86 0.10; O 114: 0.80 -2.85 -1.69; Ga 42: -1.09 -1.59 2.57; O 144: 3.14 1.02 -0.16; O 137: 1.28 2.98 0.46; O 148: -1.75 3.06 1.00; Ga 68: 2.37 -2.22 -2.60; Ga 25: 0.72 3.76 -1.08", "about_this_form": ["The film doesn't go back once this defect is undone, so its changes include a lasting rearrangement."], "nuclei": [{"nucleus": "²H of atom 179", "is": "an H on metal", "neighbours_(and_how_many_O_each_metal_has)": "Ga at 1.62 Å (3 O), In at 2.07 Å (5 O); nearest O at 2.76 and 2.78 Å", "C_Q_MHz": {"r²SCAN": 0.065, "LAK": 0.068, "HSE06": 0.066}, "η": {"r²SCAN": 0.36, "LAK": 0.35, "HSE06": 0.36}}, {"nucleus": "¹⁷O of atom 137", "is": "the most changed O within 4 Å", "neighbours_(and_how_many_O_each_metal_has)": "Ga at 1.81 Å (4 O), Ga at 1.85 Å (4 O), In at 2.18 Å (5 O)", "from_the_defect_Å": 3.27, "in_the_perfect_film": "Ga at 1.77 Å (4 O), Ga at 1.81 Å (4 O)", "moved_from_there_Å": 1.21, "in_the_perfect_film_in_r²SCAN": {"C_Q_MHz": 5.05, "η": 0.46}, "C_Q_MHz": {"r²SCAN": 6.04, "LAK": 5.69, "HSE06": 6.2}, "η": {"r²SCAN": 0.36, "LAK": 0.38, "HSE06": 0.35}}, {"nucleus": "⁷¹Ga of atom 63", "is": "the nearest metal to an H on metal", "neighbours": "O at 1.84, 1.84 and 1.84 Å; H at 1.62 Å; nearest metal In at 2.98 Å", "from_the_defect_Å": 1.59, "in_the_perfect_film": "O at 1.86, 1.86, 1.90, 1.91 and 2.14 Å; nearest metal Ga at 2.92 Å", "moved_from_there_Å": 0.45, "in_the_perfect_film_in_r²SCAN": {"C_Q_MHz": -16.0, "η": 0.83}, "C_Q_MHz": {"r²SCAN": 10.6, "LAK": 10.6, "HSE06": 10.9}, "η": {"r²SCAN": 0.26, "LAK": 0.25, "HSE06": 0.27}}], "other_atoms_within_4_Å": {"columns": "the atom (and its neighbours), its distance from the defect in Å, C_Q in MHz in the perfect film in r²SCAN, the same here in r²SCAN, LAK and HSE06, and η here in r²SCAN", "rows": ["In 7 (5 O and 1 H, was 6 O) 2.07 -119 84 82 86 0.89", "O 100 (Ga3) 2.68 4.86 4.08 3.81 4.21 0.21", "Ga 13 (4 O) 2.73 -10.5 16.7 16.6 17.1 0.42", "O 104 (Ga4) 2.75 -2.63 -3.23 -3.07 -3.34 0.80", "O 143 (InGa2) 2.76 4.84 -4.79 -4.59 -4.92 0.72", "O 73 (In2Ga, was InGa2) 2.80 4.76 4.67 4.38 4.89 0.24", "Ga 41 (4 O) 2.87 24.7 25.6 25.6 26.5 0.68", "O 176 (Ga3) 2.92 5.29 5.44 5.05 5.66 0.07", "O 158 (InGa2) 2.98 6.06 6.46 6.10 6.68 0.29", "O 135 (InGa2) 3.02 5.51 5.04 4.67 5.27 0.72", "O 165 (Ga2, was InGa2) 3.09 5.87 5.15 4.80 5.35 0.64", "O 114 (Ga3) 3.19 4.06 4.03 3.71 4.19 0.25", "Ga 42 (4 O) 3.22 11.3 -17.5 -17.5 -18.3 0.90", "O 144 (Ga3) 3.25 5.48 5.99 5.68 6.16 0.23", "O 148 (InGa2) 3.67 -5.02 6.68 6.33 6.83 0.46", "Ga 68 (5 O) 3.95 -10.5 -7.3 -7.3 -7.7 0.91", "Ga 25 (4 O) 3.98 -15.0 12.1 12.1 12.3 0.72"]}, "run_times": ["r²SCAN ground state, with core levels and field gradients, in VASP, 2 runs (180 atoms): 748 to 750 s each on 16 vCPUs (Intel Xeon).", "LAK ground state, with core levels and field gradients, in VASP (180 atoms): 987 s on 16 vCPUs (AMD EPYC).", "HSE06 ground state, with core levels and field gradients, in VASP (180 atoms): 2,903 s on 16 vCPUs (Intel Xeon)."]}